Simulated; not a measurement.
{"formula": "BaYFe2O5", "space_group": "Pmma", "property": "magnetic ordering temperature, exchange couplings and magnons", "method": {"name": "r²SCAN linear response, with a classical Monte Carlo", "program": "The DFT code and UppASD 6.0.2"}, "notes": ["The spins are turned slightly, with all the electrons free to relax, and the energy is mapped on E = −Σ J e·e over pairs of unit vectors, so a positive J favours parallel spins.", "The magnons are from linear spin-wave theory without anisotropy.", "The response leaves out the U with which the crystal was relaxed.", "The Curie–Weiss temperature is much rougher than an ordering temperature, and can have the wrong sign where couplings compete.", "A coupling's neighbours are the number of such pairs that an atom of its first site has, on average.", "An element's sites are numbered as they come in the structure.", "The remaining notes are on the crystal's structure and ground state.", "In our tests on oxides, the gap in r²SCAN with a U missed measured ones by 0.5 eV on average, and was about as often too wide as too narrow.", "r²SCAN+U can choose the wrong magnetic order, or give one to a crystal that really has none."], "caution": "The crystal's structure or ground state is in some doubt; see the notes after the results.", "values": {"neel_temperature_K": 352, "mean_field_temperature_K": 598, "curie_weiss_temperature_K": -535, "model_keeps_the_order": true, "magnon_bandwidth_meV": 81, "fastest_magnon_speed_km_per_s": 32, "slowest_magnon_speed_km_per_s": 7.2, "mean_spins_with_what_they_induce_μB": {"Fe1": 4.64, "Fe2": 3.73}, "chief_couplings": [{"pair": "Fe1–Fe2", "distance_Å": 3.6, "neighbours": 1, "spins": "opposed", "J_meV": -12.9}, {"pair": "Fe1–Fe2", "distance_Å": 3.97, "neighbours": 1, "spins": "opposed", "J_meV": -5.0}, {"pair": "Fe1–Fe2", "distance_Å": 4.04, "neighbours": 2, "spins": "opposed", "J_meV": -16.8}, {"pair": "Fe1–Fe1", "distance_Å": 3.84, "neighbours": 2, "spins": "opposed", "J_meV": -58.3}, {"pair": "Fe2–Fe2", "distance_Å": 3.84, "neighbours": 2, "spins": "opposed", "J_meV": -31.8}, {"pair": "Fe2–Fe2", "distance_Å": 5.73, "neighbours": 2, "spins": "parallel", "J_meV": -5.0}]}, "measured": ["The measured magnetic order is antiferromagnetic (quoted by Chang et al., arXiv:cond-mat/0702181, 2007).", "A real order can be non-collinear, or repeat over a longer distance than any of the few arrangements that are calculated.", "Measured on BaYFe2O5 (P4/mmm): Néel temperature 425 K."], "structure": {"cell": {"a": 8.069, "b": 3.844, "c": 7.568}, "sites": [["Ba", "2a", 0, 0, 0], ["Y", "2c", 0, 0, 0.5], ["Fe", "2f", 0.25, 0.5, 0.255], ["Fe", "2f", 0.25, 0.5, 0.731], ["O", "2e", 0.25, 0, 0.3143], ["O", "2e", 0.25, 0, 0.6775], ["O", "2f", 0.25, 0.5, 0.0051], ["O", "4j", 0.0127, 0.5, 0.3126]], "relaxed_in": "r²SCAN+U (U = 2.5 eV on Fe)", "starting_structure": "a measured one from the Crystallography Open Database"}, "ground_state": {"method": "r²SCAN+U", "program": "dft", "energy_above_hull_meV_per_atom": 19, "magnetic_order": "antiferromagnetic"}, "notes_on_the_results": {"notes": ["In this calculation it is an insulator, with a gap of 0.45 eV. That is judged on a k-mesh, between whose points so narrow a gap may close. The moment on O3 (0.15 μB) counts as induced, and not as a spin. Induced moments are by Hirshfeld's partitioning.", "All of one atom's couplings add up to: Fe1 +180, Fe2 +105 meV. In such a sum each counts as positive where it favours this order. The model fades them out between 7 and 14 Å, and each sum is of the faded ones, though the chief couplings are given whole. In the model, parallel spins lie 139 meV per spin above this order, with the structure held.", "In the model this order is stable against every small turn, so no spiral, canting or other order lies lower.", "The response is on a k-mesh of 54 points, with a smearing of 0.05 eV.", "With the same couplings, quantum spins that all had one S would have mean-field and Curie–Weiss temperatures (S + 1)/S times as large as these classical ones. But the model's moments differ in size, and if the real spins do too, no such factor holds.", "For Cr, Mn, Fe and Ni, r²SCAN's couplings are usually too strong (judging by Alaei et al., arXiv:2504.15764). Classical spins order too low, which partly hides that in the temperature.", "The remaining notes are on the crystal's structure and ground state.", "The lowest calculated mixture of competing phases rests on the fitted energy of Fe, with which that metal's compounds are usually off by 0.1 eV for each of its atoms, and seldom by over 0.3. Alloys and other metal-rich compounds of Fe are left out in r²SCAN+U, and one of them might lower the mixture."]}, "run_times": {"this_property": ["r²SCAN single point (36 atoms, 36 k-points, spin-polarised, light settings): 21 s on 16 vCPUs (AMD EPYC).", "r²SCAN single point with exchange couplings (36 atoms, 54 k-points, spin-polarised): 4.1 min on 16 vCPUs (Intel Xeon).", "UppASD, classical Heisenberg Monte Carlo temperature scan with the model's ground state and spin waves (8 spins and 752 couplings per cell, supercells of some thousands of spins): 2.5 min on 2 vCPUs (AMD EPYC).", "Together these used 77 vCPU-minutes."]}}